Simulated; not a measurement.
{"formula": "TiCoGe2", "space_group": "Pbam", "property": "Bader charges", "method": {"name": "r²SCAN, with Bader's analysis of the density", "program": "our DFT code", "known_error": "In our tests on over 100 crystals, our DFT code's and VASP's mean charges of an element differed by 0.01 e in the median, and by about 0.3 e at most, in perchlorates, where our DFT code's match a calculation with all the electrons."}, "notes": ["Sites are numbered by element in the order of the structure's list, and are given only where an element's atoms differ by 0.05 e or more.", "A Bader charge is not an oxidation state: in a salt it's usually smaller, and in an alloy it also counts how the atoms share the space.", "Our own script averages the atoms' charges, and gives any maximum of the density on a bond between two like atoms of a non-metal or metalloid to those atoms.", "Electrons between the atoms, as in an electride, count as an atom's unless the density has a maximum there.", "The remaining notes are on the crystal's structure and ground state.", "r²SCAN puts the magnetic metals Cr, Fe and Co too low in energy beside many of their compounds, so one that has been made can seem unstable, most of all where that element is among its competing phases."], "caution": "The crystal's structure or ground state is in some doubt; see the notes after the results.", "values": {"mean_charges_e": {"Ti": 1.33, "Co": -0.32, "Ge": -0.5}, "charges_of_unlike_sites_e": {"Ge1": -0.97, "Ge2": -0.75, "Ge3": -0.39, "Ge4": -0.16, "Ge5": -0.38}, "mean_basin_volumes_Å3": {"Ti": 10.4, "Co": 12.0, "Ge": 16.5}}, "structure": {"cell": {"a": 8.82, "b": 9.832, "c": 7.673}, "sites": [["Ti", "4g", 0.1667, 0.1823, 0], ["Ti", "8i", 0.1689, 0.4533, 0.2376], ["Co", "4e", 0, 0, 0.2468], ["Co", "8i", 0.0946, 0.7507, 0.2506], ["Ge", "4g", 0.041, 0.621, 0], ["Ge", "4g", 0.1291, 0.9008, 0], ["Ge", "4h", 0.0428, 0.62, 0.5], ["Ge", "4h", 0.1356, 0.9072, 0.5], ["Ge", "8i", 0.1594, 0.1828, 0.3392]], "relaxed_in": "r²SCAN", "starting_structure": "a calculated one from the Materials Project"}, "ground_state": {"method": "r²SCAN", "program": "our DFT code", "energy_above_hull_meV_per_atom": 32, "magnetic_order": "antiferromagnetic", "kind_of_order_is_decided_in_this_method": false}, "notes_on_the_results": {"notes": ["The remaining notes are on the crystal's structure and ground state.", "The magnetic order is undecided, since the lowest states are too close to rank with confidence. DFT often gives a metal weak moments that the real one lacks, so this one's may not be real."]}, "run_times": {"this_property": ["Our DFT code, r²SCAN single point with Bader charges (48 atoms, 150 k-points, spin-polarised): 22 min on 16 vCPUs (AMD EPYC)."]}}